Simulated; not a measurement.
{"step": "chain-C6* → 2 CCC*", "abbreviations": {"chain-C6": "a chain of bare carbon atoms, C6"}, "face": "NbSi₂(10-12)", "about": "Part of a survey of atoms and small clusters of C, B, Si and P, some with N or O, which a precursor or co-reactant might leave in the thermal atomic layer deposition of NbSi2 on itself. The slab was cut from the crystal at rev-vdW-DF2's lattice (a = 4.810, c = 6.607 Å), and is 7.6 Å thick, with its lowest 52% of atoms held and Si outermost. In rev-vdW-DF2 it had the lowest surface energy, by only 1 to 3%, of 24 endings of 6 low-index faces that aren't polar, each in its smallest cell, at chemical potentials midway between those of the film's equilibria with its two neighbouring solids. In rev-vdW-DF2's tests of this slab with Cl, CO and an adatom, a finer k-mesh than the energies' moved an energy of adsorption by up to 0.006 eV (0.5%), a wider cell (where the site was the same) by 0.01 eV (1.0%), and more held layers by 0.03 eV (2.5%), where the percentages are of those energies' mean size.", "method": "Plane-wave PAW DFT in our DFT code. rev-vdW-DF2 made the structures and vibrations, from starts that learned potentials proposed, and r²SCAN+rVV10, optB88-vdW and RPBE are single points on those structures. optB88-vdW is close kin to rev-vdW-DF2, so their agreement shows little, and RPBE has no dispersion, so it binds large fragments too weakly. A star marks what is adsorbed. Each fragment is alone in its cell on a clean face, where a film that grows is crowded and rough. Energies are electronic, with no zero-point energy unless they say so. The slab is Nb27Si60, with its lowest 45 atoms held, in a cell of 1.53 nm² by 22.5 Å, with a dipole correction. Its k-mesh is 2×2 shifted for structures and 3×3 shifted for energies, which are extrapolated from a Gaussian smearing of 0.2 eV. Each energy had a search for lower electronic states. rev-vdW-DF2's also tested for a magnet, and the other methods have spin only where it found one. Wavenumbers are with the slab held still, so by the reduced mass the stretch of a bond to one of its atoms is too low, by up to about half where that atom is much the lighter. Reactants and products are each at their lowest found, and apart, from runs that aren't among those timed here. Atoms count as bonded within 1.22 times the sum of their covalent radii plus 0.1 Å, and hollows of different stacking aren't told apart.", "search": "The learned potential PET-MAD began 18 scans and 40 guesses with the bonds half made, and refined the lowest, which it also tried at 24 other places. Another learned potential climbed from 32 copies of the lowest tops. DFT tried 3 of the lowest paths, and a lower one may exist. Moves between sites and conformers are taken to be faster than the step. One calculator jumped between all these structures, which is the likely cause of any warning on its trajectory's energy.", "known_errors": ["Against 15 barriers of small molecules on Ru, Rh, Ir and NiAl, derived from measurements (three are those of functionals that match molecular beams, one of them RPBE), the mean absolute error was 0.41 eV (46% of the mean size) in rev-vdW-DF2, 0.50 (55%) in r²SCAN+rVV10, 0.35 (39%) in optB88-vdW and 0.16 (18%) in RPBE. On average rev-vdW-DF2 put the 7 from the gas 0.56 eV (77%) too low, the 5 splittings on the surface 0.29 eV (31%) too low and the 3 recombinations 0.28 eV (22%) too high. In rev-vdW-DF2, 29 differences between them of over 0.2 eV (0.87 on average) were 58% off, and 86% had the right sign. So rev-vdW-DF2 missed our pass mark (0.2 eV and 25%, with differences under 50% off and 85% right in sign). RPBE met it. Trends between faces are barely tested. No measured case had a halogen, a precursor or a large ligand, or was on Mo or a silicide.", "No measured case had B, Si, P, a bare cluster or a C–C scission, and the error in an energy of formation grows with each atom.", "A random 162 steps were searched again on PET-MAD alone, about three times as hard and from another seed. In rev-vdW-DF2 its top was over 0.1 eV lower (about 14% of a typical barrier) in 24, and that much higher in 11. Only 10 of the lower ones were converged saddles that lead to the products, and those were at most 0.5 eV lower.", "As a test of the program alone, VASP made r²SCAN+rVV10 single points on the same structures for 1099 steps of smaller fragments without spin. Its barriers differed from our DFT code's by a mean 0.004 eV (0.6% of their mean size), and by at most 0.03."], "outcome": "The top is a saddle that was converged on DFT's forces, with a negative curvature along its mode. DFT relaxations from its two sides gave the structures before and after it. Those could stop at 0.05 eV/Å, so either may be a shelf and no true minimum.", "top_above_the_reactants_eV": {"rev-vdW-DF2": 1.67, "r²SCAN+rVV10": 1.61, "optB88-vdW": 1.62, "RPBE": 1.5, "range": "0.17 eV, 11% of their mean size (0.06 eV without RPBE)"}, "reaction_energy_eV": {"rev-vdW-DF2": -0.38, "r²SCAN+rVV10": -0.61, "optB88-vdW": -0.49, "RPBE": -0.44, "range": "0.23 eV, 48% of their mean size (0.23 eV without RPBE)", "signs": "agree"}, "rates": {"about": "By transition-state theory, at kT/h over the highest in free energy of the top and the two sides, with no tunnelling, diffusion or count of equivalent paths. Where two fragments meet, a constant is per site, and is to be multiplied by both coverages. The adsorbate's atoms vibrate harmonically on a rigid slab, with imaginary modes and those under 50 cm⁻¹ raised to that, which understates the entropy of what is loosely bound.", "°C": [200, 300, 400], "forward": {"rev-vdW-DF2_zero_point_change_to_the_top_eV": -0.1, "rev-vdW-DF2_prefactor_over_the_top_at_300_°C_per_s": "7.3e+13", "log10_rate_constant_per_s": {"rev-vdW-DF2": [-3.0, 0.1, 2.2], "r²SCAN+rVV10": [-2.4, 0.6, 2.7], "optB88-vdW": [-2.5, 0.5, 2.6], "RPBE": [-1.3, 1.5, 3.5], "range": [1.7, 1.4, 1.3], "range_without_RPBE": [0.6, 0.5, 0.5]}}, "backward": {"rev-vdW-DF2_zero_point_change_to_the_top_eV": -0.03, "rev-vdW-DF2_prefactor_over_the_top_at_300_°C_per_s": "1.2e+13", "log10_rate_constant_per_s": {"rev-vdW-DF2": [-8.5, -4.7, -2.0], "r²SCAN+rVV10": [-10.3, -6.2, -3.3], "optB88-vdW": [-9.2, -5.2, -2.5], "RPBE": [-7.3, -3.7, -1.2], "range": [3.0, 2.5, 2.1], "range_without_RPBE": [1.8, 1.5, 1.3]}}}, "in_rev-vdW-DF2": {"apart": {"chain-C6*": "C to 2 Nb and 1 Si; C to 1 Nb and 1 Si (×4); C to 1 Nb and 2 Si", "CCC*": "C to 2 Nb and 1 Si; C to 1 Nb; C to 1 Nb and 2 Si"}, "along_the_path": {"before": {"eV_against_the_top_on_the_structures_mesh": -0.76, "parting_C3–C4_Å": 1.47, "bonded": "C to 2 Nb and 1 Si (×2); C to 2 Nb; C to 1 Si; C to 1 Nb and 1 Si; C to 1 Nb"}, "top": {"eV_against_the_top_on_the_structures_mesh": 0.0, "parting_C3–C4_Å": 1.98, "bonded": "C to 2 Nb and 1 Si (×2); C to 1 Nb (×2); C to 1 Si; C to 1 Nb and 1 Si"}, "after": {"eV_against_the_top_on_the_structures_mesh": -1.27, "parting_C3–C4_Å": 3.31, "bonded": "C to 2 Nb and 1 Si (×2); C to 1 Nb (×2); C to 1 Nb and 1 Si (×2)"}}, "at_the_top": {"bonds_to_the_slab_Å": {"C1–Si(s)": [1.8], "C1–Nb(s)": [2.27, 2.33], "C2–Nb(s)": [2.38], "C3–Si(s)": [1.84], "C4–Si(s)": [1.86], "C4–Nb(s)": [2.46], "C5–Nb(s)": [2.25], "C6–Si(s)": [1.86], "C6–Nb(s)": [2.3, 2.35]}, "own_bonds_Å": {"C1–C2": 1.35, "C2–C3": 1.32, "C4–C5": 1.33, "C5–C6": 1.34}, "bader_charge_e": -4.28, "bader_charges_e": {"C1": -1.2, "C2": -0.36, "C3": -0.61, "C4": -0.71, "C5": -0.35, "C6": -1.05}, "work_function_eV": {"clean": 4.98, "with_it": 4.99}, "d_band_centre_of_the_bonded_atoms_when_clean_eV": 0.61, "largest_move_of_a_slab_atom_Å": 0.77, "wavenumbers_cm-1": "463i 212 278 300 337 350 373 403 414 432 465 556 602 617 1173 1179 1568 1673", "structure_Å": "C1 0.00 0.00 0.67; C2 -0.77 -1.00 1.13; C3 -1.77 -1.85 1.28; C4 -3.61 -1.25 0.85; C5 -4.81 -1.84 0.80; C6 -5.86 -2.42 0.20; Nb(s) -0.83 1.05 -1.16; Nb(s) 0.53 -1.82 -0.70; Si(s) 1.62 0.66 0.21; Si(s) -1.82 -3.19 0.01; Nb(s) -4.05 -2.52 -1.21; Si(s) -3.17 0.07 -0.38; Nb(s) -7.06 -1.35 -1.52; Si(s) -7.14 -3.74 -0.08"}}, "notes_on_the_results": {"doubts": ["CCC* moves an atom of the slab by 0.91 Å, so it doesn't simply lie on the face as that was cut.", "The top moves an atom of the slab by 0.77 Å, so it doesn't simply lie on the face as that was cut."]}, "run_times": ["a search for a fragment's poses with the learned potential PET-MAD (93 atoms): 704 s on 16 vCPUs (AMD EPYC).", "a search for a step's saddles with the learned potential PET-MAD (93 atoms): 364 s on 16 vCPUs (AMD EPYC).", "rev-vdW-DF2 search for a saddle and its ends in our DFT code, with the learned potential PET-MAD choosing the steps, 2 runs (93 atoms): 360 to 448 s each on 16 vCPUs (AMD EPYC).", "rev-vdW-DF2 relaxation of a slab in our DFT code (87 atoms): 33 s on 16 vCPUs (AMD EPYC).", "rev-vdW-DF2 single point on a slab in our DFT code, with a search for lower electronic states, 3 runs (87 to 93 atoms): 16 to 495 s each on 16 vCPUs (AMD EPYC, Intel Xeon).", "r²SCAN+rVV10 single point on a slab in our DFT code, with a search for lower electronic states, 2 runs (87 to 93 atoms): 126 to 369 s each on 16 vCPUs (AMD EPYC, Intel Xeon).", "optB88-vdW single point on a slab in our DFT code, with a search for lower electronic states, 2 runs (87 to 93 atoms): 36 to 90 s each on 16 vCPUs (AMD EPYC, Intel Xeon).", "RPBE single point on a slab in our DFT code, with a search for lower electronic states, 2 runs (87 to 93 atoms): 31 to 113 s each on 16 vCPUs (AMD EPYC, Intel Xeon).", "searches for saddles and their ends with a learned potential, and not DFT (93 atoms): 25 s on one shared H100.", "rev-vdW-DF2 force constants of an adsorbate by finite differences in our DFT code (93 atoms): 683 s on 16 vCPUs (Intel Xeon)."]}